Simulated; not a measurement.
{"formula": "Tl2MgGeCl6", "space_group": "R-3", "property": "effective masses", "method": {"name": "r²SCAN+rVV10 without spin–orbit coupling or phonons, as the bare bands' conductivity masses, averaged over each edge's carriers at 300 K", "program": "The DFT code and BoltzTraP2 26.3.1", "known_error": "We have no test on bands as narrow as its holes', whose masses depend strongly on the functional, and whose real carriers often hop as small polarons, while in our tests the electrons' masses of 12 semiconductors were 8% off HSE06's."}, "notes": ["A carrier's mass is the harmonic mean over directions.", "The distance to the next band is the least at one k-point, among the states within 0.1 eV of the edge.", "Spin–orbit coupling on its heavy atoms can change the masses markedly.", "Coordinates of k are in the reciprocal axes of the conventional cell.", "The remaining notes are on the crystal's structure and ground state.", "Without spin–orbit coupling, the gap in r²SCAN+rVV10 of a halide of Tl or Pb is typically about 10% too narrow."], "caution": "Some of these results are doubtful; see the notes after them.", "values": {"electron_mass_mₑ": 0.59, "electron_masses_by_direction_mₑ": {"in the ab plane": 0.6, "along c": 0.56}, "electron_density_of_states_mass_mₑ": 1.4, "effective_density_of_conduction_states_at_300_K_per_cm3": 4.1e+19, "conduction_bottom_at": "zone-boundary point k = (0, 0, 1.5)", "distance_to_the_next_conduction_band_eV": 0.66, "hole_mass_mₑ": 3.1, "hole_masses_by_direction_mₑ": {"in the ab plane": 2.8, "along c": 3.7}, "hole_density_of_states_mass_mₑ": 9.4, "effective_density_of_valence_states_at_300_K_per_cm3": 7.3e+20, "valence_top_at": "zone-boundary point k = (0, 0.5, 1)", "distance_to_the_next_valence_band_eV": 0.63}, "structure": {"cell": {"a": 7.202, "c": 17.19}, "sites": [["Tl", "6c", 0, 0, 0.2485], ["Mg", "3a", 0, 0, 0], ["Ge", "3b", 0, 0, 0.5], ["Cl", "18f", 0.0114, 0.4505, 0.7487]], "relaxed_in": "r²SCAN+rVV10", "starting_structure": "a calculated one from the Alexandria database"}, "ground_state": {"method": "r²SCAN+rVV10", "program": "dft", "energy_above_hull_meV_per_atom": 46, "magnetic_order": "none"}, "notes_on_the_results": {"notes": ["HSE06 puts the conduction bottom at zone-boundary point k = (0.5, 0, 0.5), so the electrons' masses may differ from these."]}, "run_times": {"this_property": ["r²SCAN+rVV10 single point with band energies (10 atoms, 50 k-points, bands at 40 k-points): 14 s on 4 vCPUs (Intel Xeon).", "r²SCAN+rVV10 single point with band energies, 4 runs (10 atoms, 50 k-points): from 7 s (bands at 320 k-points) to 18 s (bands at 266 k-points) on 16 vCPUs, summing to 48 s.", "BoltzTraP2, band interpolation and Boltzmann transport (10 atoms, 2 bands, 556 irreducible k-points): 4 s on 4 vCPUs (AMD EPYC).", "Together these used 14 vCPU-minutes."]}}